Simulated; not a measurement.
{"formula": "KCuTiSe2S", "space_group": "P2_1/m", "property": "orbital make-up of the electronic states", "method": {"name": "r²SCAN, with Löwdin's projections of the states", "program": "our DFT code", "known_error": "In our tests on 61 crystals, our DFT code and VASP agreed within 0.05 eV on a centre and 1 point on a share nine times in ten, but another choice of orbitals often changes a share by 10 to 60% of itself, and typically moves a centre by 0.1 eV, or by 0.3 for an early metal's d and 0.7 for a metal's p."}, "notes": ["Our DFT code projects the states on free atoms' orbitals, made orthogonal by Löwdin's method, and our own script averages over energy, so counts and shares are approximate.", "A shell's centre is the mean energy of the middle 80% of its filled states, over all its element's atoms, and its marks are the means around their 10% and 90% points. Its count includes its share of the bonds, so a formally empty shell has one too.", "Energies are from the valence-band top, and states are counted down to −12 eV, or −17 for K 3p, Ti 3d, Se 4p and S 3p. A shell may have gaps between its marks, so its centre is a mean and needn't be a level. Weight in a distant band can pull a mark far out, and the centre too.", "The shares of the highest filled and the lowest empty state are means over any states that are degenerate with them. Those within 0.3 eV can differ, since a flatter band nearby can outweigh that state.", "The rest of the states lies in shells that aren't named, such as most elements' outer s, or in no orbital, as between the atoms. Most metals' empty p shells aren't projected on, so their neighbours' counts and shares take in part of that weight.", "These states are calculated without spin–orbit coupling, which would split Se 4p.", "The remaining notes are on the crystal's structure and ground state.", "r²SCAN puts Cu's and Ag's filled d levels too high, so such a compound's gap is typically 0.6 to 1.1 eV too narrow, and can close."], "structure": {"cell": {"a": 8.239, "b": 3.718, "c": 9.433, "beta": 112.86}, "sites": [["K", "2e", 0.2471, 0.25, 0.2358], ["Cu", "2e", 0.4195, 0.25, 0.8976], ["Ti", "2e", 0.8181, 0.25, 0.344], ["Se", "2e", 0.392, 0.25, 0.6373], ["Se", "2e", 0.7455, 0.25, 0.0587], ["S", "2e", 0.9713, 0.25, 0.6301]], "relaxed_in": "r²SCAN", "starting_structure": "a calculated one from the Open Quantum Materials Database"}, "values": {"filled_shells": {"K 3p": {"electrons_per_atom": 6.0, "centre_eV": -14.52, "lower_mark_eV": -14.7, "upper_mark_eV": -14.1}, "Cu 3d": {"electrons_per_atom": 9.7, "centre_eV": -2.72, "lower_mark_eV": -4.2, "upper_mark_eV": -1.3}, "Ti 3d": {"electrons_per_atom": 2.6, "centre_eV": -3.25, "lower_mark_eV": null, "upper_mark_eV": -1.2}, "Se 4p": {"electrons_per_atom": 4.8, "centre_eV": -3.33, "lower_mark_eV": -5.2, "upper_mark_eV": -1.2}, "S 3p": {"electrons_per_atom": 4.8, "centre_eV": -3.46, "lower_mark_eV": -5.1, "upper_mark_eV": -1.6}}, "shares_within_0.3_eV_of_the_valence_band_top_percent": {"Se 4p": 43, "Cu 3d": 28, "Ti 3d": 24, "S 3p": 3, "the rest": 2}, "shares_within_0.3_eV_of_the_conduction_band_bottom_percent": {"Ti 3d": 80, "S 3p": 6, "Se 4p": 5, "Cu 3d": 2, "the rest": 7}, "shares_of_the_highest_filled_state_percent": {"Se 4p": 43, "Ti 3d": 27, "Cu 3d": 24, "S 3p": 5, "the rest": 1}, "shares_of_the_lowest_empty_state_percent": {"Ti 3d": 81, "S 3p": 7, "Se 4p": 2, "Cu 3d": 1, "the rest": 9}}, "ground_state": {"method": "r²SCAN", "program": "our DFT code", "energy_above_hull_meV_per_atom": 3, "magnetic_order": "none"}, "notes_on_the_results": {"notes": ["Part of Ti 3d lies far down, among the s bands, which pull its lower mark down to −7.5 eV, so that isn't given as a value.", "The highest energy at which K 3p holds most of the states is −14.28 eV, with no empty range between that and the next filled states."]}, "run_times": {"this_property": ["Our DFT code, r²SCAN single point with density of states (12 atoms, 200 k-points, 840-point k-mesh for the density of states): 68 s on 16 vCPUs (Intel Xeon)."]}}